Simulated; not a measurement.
{"formula": "C7H10Al3FNO12P3", "space_group": "P-1", "property": "point defect", "of": {"defect": "F vacancy"}, "method": {"name": "HSE06 supercell at one k-point, with the atoms held where r²SCAN+rVV10 left them after a search in PBEsol, and corrected for its size", "program": "VASP 6.6.1, with our DFT code for the band gap and the permittivities, and pydefect 0.10.1 for the correction", "known_error": "Seven anion vacancies' levels were 0.5 eV from measured ones on average."}, "notes": ["Charges from +3 to −1 were calculated, in a supercell of 74 atoms whose images lie 9.1 Å apart. There, at one mean-value k-point, away from Γ, VASP relaxed 13 defect structures with PBEsol, and then, with r²SCAN+rVV10, the best at each charge that the defect held. A relaxation stops, often at its first step in the second functional, once it is predicted to gain under 4 meV more in the first or 8 meV in the second, and that gain is counted. One that runs out of steps may have up to 50 meV left. The size correction (after Kumagai and Oba) uses a static permittivity of 4.2 to 4.7 by axis.", "The remaining notes are on the crystal's structure and ground state.", "The gap in r²SCAN+rVV10 is typically 20 to 30% too narrow, by our tests."], "caution": "Some of these results are doubtful; see the notes after them.", "values": {"host_band_gap_eV": 5.19, "stable_charges": [1, 0], "further_charges_may_be_stable": true, "transition_levels": [{"charges": "+1/0", "above_valence_band_eV": null, "below_conduction_band_eV": null}]}, "structure": {"cell": {"a": 9.127, "b": 9.265, "c": 9.326, "alpha": 77.93, "beta": 88.15, "gamma": 87.01}, "sites": [["N", "2i", 0.1557, 0.1174, 0.2872], ["H", "2i", 0.0147, 0.7273, 0.7645], ["H", "2i", 0.0354, 0.0973, 0.1074], ["H", "2i", 0.0495, 0.8417, 0.3757], ["H", "2i", 0.0679, 0.1418, 0.7755], ["H", "2i", 0.0656, 0.425, 0.4084], ["H", "2i", 0.095, 0.0186, 0.6566], ["H", "2i", 0.1834, 0.9656, 0.1517], ["H", "2i", 0.2819, 0.3293, 0.5671], ["H", "2i", 0.3294, 0.9665, 0.345], ["H", "2i", 0.4169, 0.0999, 0.5338], ["Al", "2i", 0.1645, 0.6328, 0.0703], ["Al", "2i", 0.3696, 0.6039, 0.6609], ["Al", "2i", 0.4375, 0.1312, 0.9062], ["C", "2i", 0.0111, 0.0802, 0.7083], ["C", "2i", 0.0818, 0.2433, 0.3018], ["C", "2i", 0.0924, 0.0235, 0.1965], ["C", "2i", 0.127, 0.3241, 0.3993], ["C", "2i", 0.248, 0.2721, 0.4848], ["C", "2i", 0.2761, 0.0675, 0.3658], ["C", "2i", 0.3238, 0.1431, 0.4667], ["P", "2i", 0.189, 0.3909, 0.8957], ["P", "2i", 0.3496, 0.8316, 0.8609], ["P", "2i", 0.3827, 0.6418, 0.321], ["O", "2i", 0.0231, 0.3726, 0.8946], ["O", "2i", 0.1951, 0.7818, 0.9244], ["O", "2i", 0.224, 0.4665, 0.0219], ["O", "2i", 0.2299, 0.4936, 0.7486], ["O", "2i", 0.2452, 0.6561, 0.2286], ["O", "2i", 0.2668, 0.2417, 0.9128], ["O", "2i", 0.3257, 0.6485, 0.4764], ["O", "2i", 0.3488, 0.9985, 0.8131], ["O", "2i", 0.3754, 0.7668, 0.7218], ["O", "2i", 0.46, 0.4904, 0.3219], ["O", "2i", 0.4623, 0.7653, 0.9767], ["O", "2i", 0.4871, 0.7647, 0.2691], ["F", "2i", 0.3957, 0.9993, 0.0807]], "relaxed_in": "r²SCAN+rVV10", "starting_structure": "a measured one from the Crystallography Open Database"}, "ground_state": {"method": "r²SCAN+rVV10", "program": "our DFT code", "energy_above_hull_meV_per_atom": 82, "magnetic_order": "none"}, "notes_on_the_results": {"notes": ["VASP then ran HSE06 on two of the defect's structures and on the perfect cell, with the atoms held. Those are the states that were stable in r²SCAN or might become so, and the hybrid hasn't tested any other charge. The valence-band top is the perfect cell's highest level, moved by r²SCAN's step from its k-point to the true top, and the gap of 5.2 eV is HSE06's by our DFT code.", "As the Fermi level rises through the gap, the defect's charge goes from +1 to 0. (+1/0) isn't settled: at a charge of 0, the study in r²SCAN, with self-interaction taken out, traps its electron, and the hybrid binds it less than that study does, and by under 0.6 eV if at all, on a structure from that study. It isn't known whether the defect can turn negative.", "Counting from the valence-band top, the study from r²SCAN+rVV10's energies, in the same gap, has (+1/0) at 3.80 eV. That study's energy at a charge of 0 isn't plain r²SCAN's, whose self-interaction tends to spread a carrier. The trapped electron's energy is taken from its orbital, as calculated in the same structure without that carrier. Not all of that study's levels are settled.", "At a charge of +1, its 2 nearest Al (at first 1.87 Å away) move about 0.2 Å outwards, and its nearest H (at first 2.05 Å away) moves about 0.15 Å inwards.", "In HSE06 some of the charge is in a band at a charge of 0, so that state is left out.", "With self-interaction taken out, the study in r²SCAN traps an electron 1.38 eV from the conduction-band bottom, at a charge of 0. Methods can differ by half an eV or more on such a carrier, even on one structure.", "These further numbers aren't settled. A state at a charge of 0 isn't counted, since some of the charge is in a band. If it is counted, then by HSE06's own states, at +1 and 0, (+1/0) lies 0.42 eV below the conduction-band bottom. The energy of so spread an electron depends on the cell. At its one k-point, the perfect crystal's lowest empty level lies 0.03 eV above the conduction-band bottom, and the electron gains up to 0.17 eV by exchange with itself.", "No starting structure put a second electron into the first one's distortion, so a state with two may lie lower than any here, which would deepen its level or add one.", "HSE06 often makes so wide a gap too narrow, by a few tenths of an eV or, in the widest, by over 2 eV, so levels may lie further from one edge or both than is given, and one just inside the true gap may be missed."]}, "run_times": {"this_property": ["Our DFT code, r²SCAN single point, 2 runs (74 atoms): 9 s (18 k-points) and 24 s (60 k-points) on 16 vCPUs (AMD EPYC).", "Our DFT code, r²SCAN single point with band energies, 3 runs (74 atoms): from 19 s (36 k-points, bands at 4 k-points) to 49 s (18 k-points, bands at 69 k-points) on 16 vCPUs (AMD EPYC), summing to 99 s.", "Our DFT code, HSE06 single point with band energies (74 atoms, 8 k-points, bands at 2 k-points): 6.3 min on 32 vCPUs (Intel Xeon).", "Our DFT code, r²SCAN DFPT Γ-point phonons, permittivity and Born charges with their ground state (74 atoms, 18 k-points, further k-points of its own for the field's response): 4.2 min on 16 vCPUs (AMD EPYC).", "pydefect, finite-size charge corrections, 21 runs: 2 to 3 s each on 4 vCPUs, summing to 55 s.", "Its runs, timed or not, include those on the perfect crystal, and the semilocal search for the defect's structures."]}}